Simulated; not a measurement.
{"formula": "Ca7NbSi4O17F", "space_group": "Pc", "property": "point defect", "of": {"defect": "Ni on Nb's site"}, "method": {"name": "r²SCAN supercell at one k-point, searched from several starting structures in PBEsol, corrected for its size, and set against HSE06's band edges", "program": "VASP 6.6.1, with our DFT code for the band edges and the permittivity, and pydefect 0.10.1 for the correction", "known_error": "Twenty-nine levels of Ti to Cu, nearly all in tetrahedral semiconductors, were 0.2 eV from measured ones on average, but both in gaps of over 3.5 eV were 0.8 too high; formation energies were 0.5 eV off for Schottky and Frenkel pairs, nearly all in halides, and a like calculation of neutral oxygen vacancies was 0.8 eV off."}, "notes": ["Charges from +3 to −3 were calculated, in a supercell of 120 atoms whose images lie 10.9 Å apart. There, at one mean-value k-point, away from Γ, VASP relaxed 36 defect structures with PBEsol, and then, with r²SCAN, the best at each charge that the defect held. A relaxation stops, often at its first step in the second functional, once it is predicted to gain under 4 meV more in the first or 8 meV in the second, and that gain is counted. One that runs out of steps may have up to 50 meV left. The size correction (after Kumagai and Oba) uses a static permittivity of 9.5 to 13.3 by axis.", "Only the nearest neighbours are listed, so longer bonds may be left out.", "The remaining notes are on the crystal's structure and ground state.", "In a wide-gap oxide of Ti, V, Nb, Ta, Mo or W, the gap in r²SCAN is typically 0 to 15% below the measured edge of absorption, by our tests."], "caution": "Some of these results are doubtful; see the notes after them.", "structure": {"cell": {"a": 7.382, "b": 10.436, "c": 10.824, "beta": 109.7}, "sites": [["Ca", "2a", 0, 0.1197, 0], ["Ca", "2a", 0.1358, 0.3345, 0.7345], ["Ca", "2a", 0.2054, 0.1479, 0.3773], ["Ca", "2a", 0.3299, 0.3643, 0.152], ["Ca", "2a", 0.5132, 0.1294, 0.9783], ["Ca", "2a", 0.647, 0.3466, 0.7478], ["Ca", "2a", 0.7135, 0.1677, 0.3908], ["Nb", "2a", 0.8258, 0.3603, 0.1271], ["Si", "2a", 0.0321, 0.4321, 0.4495], ["Si", "2a", 0.3347, 0.0535, 0.6924], ["Si", "2a", 0.4492, 0.4458, 0.4323], ["Si", "2a", 0.8959, 0.0581, 0.7018], ["O", "2a", 0.0158, 0.2805, 0.4687], ["O", "2a", 0.0565, 0.2629, 0.1862], ["O", "2a", 0.1131, 0.0306, 0.6942], ["O", "2a", 0.2602, 0.4733, 0.4776], ["O", "2a", 0.3155, 0.002, 0.5481], ["O", "2a", 0.3912, 0.2021, 0.727], ["O", "2a", 0.4181, 0.4694, 0.8011], ["O", "2a", 0.4561, 0.0348, 0.3138], ["O", "2a", 0.4541, 0.2974, 0.3941], ["O", "2a", 0.6244, 0.4877, 0.5627], ["O", "2a", 0.6418, 0.271, 0.1788], ["O", "2a", 0.7518, 0.2797, 0.9635], ["O", "2a", 0.7622, 0.0058, 0.5608], ["O", "2a", 0.8745, 0.2091, 0.7253], ["O", "2a", 0.9067, 0.4871, 0.3052], ["O", "2a", 0.9031, 0.0236, 0.3302], ["O", "2a", 1.0053, 0.4953, 0.0756], ["F", "2a", 0.233, 0.2528, 0.9564]], "relaxed_in": "r²SCAN", "starting_structure": "a measured one from the Crystallography Open Database"}, "values": {"stable_charges": null, "transition_levels": null}, "ground_state": {"method": "r²SCAN", "program": "our DFT code", "energy_above_hull_meV_per_atom": 0, "magnetic_order": "none"}, "notes_on_the_results": {"notes": ["The band edges are HSE06's, by our DFT code, 5.6 eV apart. Aligned by the mean electrostatic potential, HSE06's valence-band top lies 0.78 eV below r²SCAN's, and its conduction-band bottom 0.45 eV above r²SCAN's, whose gap is 4.36 eV with the supercell's settings. Unless it is said below, a deep level stays put while those edges move, so its depth changes by that edge's shift.", "The defect's levels aren't settled, since at a charge of +3 and −2 a run didn't finish or didn't settle.", "The study goes on without counting those runs of the defect, so none of the numbers below is settled. That leaves no calculated state at a charge of +3, though one there may be stable. It may lie far lower, so any formation energy below may be far too high, and any charge beyond those that were calculated is a guess. As the Fermi level rises through the gap, the defect's charge goes from +2 to +1, then 0, then −1, then −2, then −3. (+2/+1) lies 0.76 eV above the valence-band top and 4.83 eV below the conduction-band bottom. (+1/0) lies 1.03 eV above the valence-band top and 4.56 eV below the conduction-band bottom. (0/−1) lies 1.58 eV above the valence-band top and 4.01 eV below the conduction-band bottom. (−1/−2) lies 3.20 eV above the valence-band top and 2.38 eV below the conduction-band bottom. (−2/−3) lies 3.82 eV above the valence-band top and 1.76 eV below the conduction-band bottom.", "At a charge of −3, with two unpaired electrons and 86% of the atoms' spin on one Ni, it has 5 O at 1.98 to 2.38 Å, where Nb had 6 O at 1.87 to 2.25 Å (of which 1 O is now 2.72 Å away). At a charge of −2, with one unpaired electron and 74% of the atoms' spin on one Ni, it has 6 O at 1.86 to 2.30 Å, where Nb had 6 O at 1.87 to 2.25 Å. At a charge of −1, it has 6 O at 1.83 to 2.14 Å, where Nb had 6 O at 1.87 to 2.25 Å. At a charge of 0, with one unpaired electron and 83% of the atoms' spin on one O, it has 6 O at 1.82 to 2.13 Å, where Nb had 6 O at 1.87 to 2.25 Å. At a charge of +1, with two unpaired electrons and 83% of the atoms' spin on three O, it has 6 O at 1.83 to 1.99 Å, where Nb had 6 O at 1.87 to 2.25 Å, and lies 0.3 Å off the site.", "Formation energy, not settled: 1.70 eV with the Fermi level in mid-gap (1.13 eV at the valence-band top and −5.25 eV at the conduction-band bottom), under the conditions of growth that favour the defect most, with chemical potentials, counted from the elements at 0 K, of −1.23 eV for Ni and −8.26 eV for Nb, in equilibrium with O₂ gas at 1000 K and 1 bar, solid Ca₈Si₅O₁₈ from the Materials Project, solid Ca₄Si₂O₇F₂ from the Materials Project, solid NiO from the Materials Project and solid Ca₂SiO₄ from the Materials Project. Where the energy is below zero, the defect would form until it had moved the Fermi level.", "At a charge of −2 the defect can capture a hole from the valence-band top, which frees 3.20 eV. Its luminescence isn't settled, since its levels aren't, so these numbers are only for information. The atoms then move, by 3.7 amu^½ Å in mass-weighted distance, and give 1.32 eV to phonons, so the emission peaks at 1.89 eV. Of that relaxation, 0.43 eV is the correction for the cell's size, mostly for the ions' polarisation beyond it. The motion and its forces are only those within the cell. By the forces that set off that motion, the phonons' mean energy is 54 meV, and so the Huang–Rhys factor is 24. That makes the band 0.63 eV wide at half its height in the cold, and 0.71 eV at 300 K. The two states' parabolas cross 0.67 eV up, which is the classical barrier to capture without light. Any error in HSE06's gap passes into these energies.", "At a charge of −2 and −3 at least one starting structure didn't settle, or rearranged the whole cell, and is left out. Where Ni has a partly filled d or f shell, its levels are less sure, since r²SCAN misplaces such a shell. The spin isn't settled, since with three unpaired electrons the charge of −2 lies only about 0.04 eV higher than with one."]}, "run_times": {"this_property": ["Our DFT code, r²SCAN single point (60 atoms, 20 k-points): 20 s on 16 vCPUs (AMD EPYC).", "Our DFT code, HSE06 single point with band energies (60 atoms, 6 k-points, bands at 3 k-points): 11 min on 16 vCPUs (AMD EPYC).", "Our DFT code, r²SCAN single point with band energies (60 atoms, 36 k-points, bands at 4 k-points): 36 s on 16 vCPUs (AMD EPYC).", "Our DFT code, r²SCAN DFPT Γ-point phonons, permittivity and Born charges with their ground state (60 atoms, 20 k-points, further k-points of its own for the field's response): 9.6 min on 16 vCPUs (AMD EPYC).", "pydefect, finite-size charge corrections, 42 runs: 2 to 4 s each on 4 vCPUs, summing to 1.7 min.", "Its runs, timed or not, include those on the perfect crystal, and any on an element, but not those behind its hull of competing phases."]}}